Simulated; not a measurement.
{"series": "A radical breaks one of a surface atom's bonds (the etchant: H; the surface: Si(100)-(2×1), with one H on each dimer atom; the site: 1; the bond: to *Si (a back bond); the atom's end groups: H; the atom's bonds to the solid: 3; the atom that the radical attacks: the reacting one)", "what_changes": "the reacting element", "about": "These values are gathered from the members' own records, and the series may have further members that aren't given here. A pair of members is compared in the methods that have both. The methods disagree on it if two put it in opposite orders, each by more than any stated margin, and it's otherwise too close to tell if one is within that margin. Signs are counted likewise. A percentage is null where the mean size is within the margin. Agreement between methods doesn't show that they're right.", "quantities": [{"quantity": "the largest rise on the whole way from the reactants to the products, any desorption included, in eV", "methods_and_checks": ["Plane-wave PAW DFT on slabs in the DFT code, with no zero-point terms. A learned potential proposed the structures, r²SCAN+rVV10 converged them, and any other method is a single point on those. For five abstractions of H from silanes and germane by H or Br atoms in the gas, whose measured activation energies are 0.03 to 0.22 eV, r²SCAN+rVV10 and HSE06-D3(BJ) gave no barrier, and CCSD(T) on r²SCAN+rVV10's paths was 67% too low, so all missed our mark. The highest step of one atom's removal didn't predict the measured activation energies of eight whole etches of Si and SiO₂, and missed our mark. Three of those, all by halogens or their atoms, had a stage for which no path to a stable product was found, and the other five were off by 0.8 eV on average (about 80%). RPBE has no dispersion term, so can put a state that dispersion binds, as it does a large adsorbed molecule, far too high. The methods' agreement is therefore also counted without it. A value “on a cluster” is a hybrid's on the slab, corrected to the named method on a cluster that is cut from it, and so isn't independent of that hybrid's."], "members": [{"member": "Ge", "note": "No saddle was found. Its own record lists a doubt. A search for the etchant's first reaction there has a record of its own. Its path was found by leading the etchant in along one line, and a free one may react elsewhere first.", "r²SCAN+rVV10": 0.0}, {"member": "Si", "note": "No saddle was found. Its own record lists a doubt. A search for the etchant's first reaction there has a record of its own. Its path was found by leading the etchant in along one line, and a free one may react elsewhere first.", "r²SCAN+rVV10": 0.0}]}, {"quantity": "the reaction energy, in eV", "methods_and_checks": ["Plane-wave PAW DFT on slabs in the DFT code, with no zero-point terms. A learned potential proposed the structures, r²SCAN+rVV10 converged them, and any other method is a single point on those. For five abstractions of H from silanes and germane by H or Br atoms in the gas, whose measured activation energies are 0.03 to 0.22 eV, r²SCAN+rVV10 and HSE06-D3(BJ) gave no barrier, and CCSD(T) on r²SCAN+rVV10's paths was 67% too low, so all missed our mark. The highest step of one atom's removal didn't predict the measured activation energies of eight whole etches of Si and SiO₂, and missed our mark. Three of those, all by halogens or their atoms, had a stage for which no path to a stable product was found, and the other five were off by 0.8 eV on average (about 80%). RPBE has no dispersion term, so can put a state that dispersion binds, as it does a large adsorbed molecule, far too high. The methods' agreement is therefore also counted without it. A value “on a cluster” is a hybrid's on the slab, corrected to the named method on a cluster that is cut from it, and so isn't independent of that hybrid's."], "members": [{"member": "Ge", "note": "Its own record lists a doubt. A search for the etchant's first reaction there has a record of its own.", "r²SCAN+rVV10": -0.84, "CCSD(T) on a cluster": -0.74, "HSE06-D3(BJ)": -0.78, "rev-vdW-DF2": -0.93, "RPBE": -0.72, "ωB97M-V on a cluster": -0.79}, {"member": "Si", "note": "Its own record lists a doubt. A search for the etchant's first reaction there has a record of its own.", "r²SCAN+rVV10": -0.99, "CCSD(T) on a cluster": -0.91, "HSE06-D3(BJ)": -0.92, "rev-vdW-DF2": -1.07, "RPBE": -0.85, "ωB97M-V on a cluster": -0.96}], "agreement": {"margin": 0.03, "all methods but CCSD(T) on a cluster and RPBE and ωB97M-V on a cluster": {"on_each_member's_sign": {"agree": 2, "disagree": 0}, "on_each_pair's_order": {"agree": 1, "disagree": 0}}, "all methods": {"on_each_member's_sign": {"agree": 2, "disagree": 0}, "on_each_pair's_order": {"agree": 1, "disagree": 0}}, "HSE06-D3(BJ) against r²SCAN+rVV10": {"on_each_member's_sign": {"agree": 2, "disagree": 0}, "on_each_pair's_order": {"agree": 1, "disagree": 0}, "mean_difference": 0.065, "mean_absolute_difference_as_percent_of_the_mean_size": 7.1, "mean_absolute_difference_in_changes_between_members_as_percent_of_their_mean_size": 6.7}, "rev-vdW-DF2 against r²SCAN+rVV10": {"on_each_member's_sign": {"agree": 2, "disagree": 0}, "on_each_pair's_order": {"agree": 1, "disagree": 0}, "mean_difference": -0.085, "mean_absolute_difference_as_percent_of_the_mean_size": 9.3, "mean_absolute_difference_in_changes_between_members_as_percent_of_their_mean_size": 6.7}, "CCSD(T) on a cluster against r²SCAN+rVV10": {"on_each_member's_sign": {"agree": 2, "disagree": 0}, "on_each_pair's_order": {"agree": 1, "disagree": 0}, "mean_difference": 0.09, "mean_absolute_difference_as_percent_of_the_mean_size": 9.8, "mean_absolute_difference_in_changes_between_members_as_percent_of_their_mean_size": 13.3}, "RPBE against r²SCAN+rVV10": {"on_each_member's_sign": {"agree": 2, "disagree": 0}, "on_each_pair's_order": {"agree": 1, "disagree": 0}, "mean_difference": 0.13, "mean_absolute_difference_as_percent_of_the_mean_size": 14.2, "mean_absolute_difference_in_changes_between_members_as_percent_of_their_mean_size": 13.3}, "ωB97M-V on a cluster against r²SCAN+rVV10": {"on_each_member's_sign": {"agree": 2, "disagree": 0}, "on_each_pair's_order": {"agree": 1, "disagree": 0}, "mean_difference": 0.04, "mean_absolute_difference_as_percent_of_the_mean_size": 4.4, "mean_absolute_difference_in_changes_between_members_as_percent_of_their_mean_size": 13.3}}}]}